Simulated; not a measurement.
{"material": "amorphous Si₇₇Mg₂₃ oxide", "nominal_atomic_percent": {"Mg": 8.3, "O": 63.9, "Si": 27.8}, "how_its_cells_were_made": "The learned potential PET-MAD-S 1.6 cooled 6 melts of about 101 atoms (starting temperature 3800 to 4500 K) at 83 to 99 K/ps, with its pressure corrected to DFT's, to 45% of their starting temperature, and then to 300 K in a few ps. VASP, in r²SCAN+rVV10 without spin, then relaxed each glass's atoms and volume at 0 K. Springs kept the hot anions from pairing. So fast a quench leaves more disorder than a real glass has, and the composition may really crystallise or unmix.", "cells": 6, "density": {"method": "The volume that VASP's r²SCAN+rVV10 gave after the learned potential's quench.", "known_error": "It was 4% from the measured density (root mean square) in 45 oxide glasses and dense films.", "g_per_cm3": 2.32}, "thermal_conductivity": {"method": "Calculated by the harmonic theory of Allen and Feldman, in r²SCAN+rVV10 without spin, by our plane-wave PAW DFT code. That relaxed each cell's atoms again at its volume, to 0.003 eV/Å, and found its force constants by perturbation theory, at 500 eV and Γ. They were interpolated to 4×4×4 wavevectors, with the long-ranged forces of the Born charges. A mode's diffusivity sums its couplings to the others by the heat flux, and we gave that sum's delta function a Gaussian's standard deviation of 1.4 to 1.5 meV, which is four spacings of the lower half of the modes. The modes have Bose–Einstein statistics, and the structure is frozen at every temperature. Anharmonicity, the long free paths of sound waves, any electrons' heat and a film's interfaces are left out.", "known_error": "It usually reads low, and it failed its check on films. For about 55 bulk oxide glasses at room temperature, it gave a median 0.8 of the measured value, and 0.65 to 1.1 for eight in ten. About a quarter of those were measured as diffusivities, which we multiplied by our own heat capacities. For 19 oxide and nitride films the median was 0.8 too, but that range was 0.5 to 1.6, and it predicted the changes between one laboratory's films no better than assuming none. In–Zn and In–Ga–Zn oxides read 0.45 to 0.75, and no oxide of Hf or Zr could be checked. Other temperatures are nearly unchecked, and the cold values can be much lower still, as Si₃N₄'s was at 100 K.", "numerical_tests": "In tests on three to fourteen oxide cells each, other k-points, a higher cutoff or HSE06 moved the value at 300 K by under 2%. Twice the atoms moved Al₂O₃'s by 2%, and SiO₂'s by −1 ± 8%. VASP's force constants, with our own sum, agreed within 3% in two cells.", "at_300_k_w_per_m_k": 0.873, "its_standard_error_over_the_cells": 0.04, "by_cell_at_300_k_w_per_m_k": {"1": 0.707, "2": 0.945, "3": 0.872, "4": 0.827, "5": 0.956, "6": 0.933}, "thermal_diffusivity_at_300_k_mm2_per_s": 0.491, "by_temperature_w_per_m_k": {"100 K": 0.432, "150 K": 0.604, "200 K": 0.724, "250 K": 0.809, "300 K": 0.873, "400 K": 0.961, "500 K": 1.02, "600 K": 1.05}}, "minimum_thermal_conductivity": {"method": "Cahill and Pohl's formula, for comparison, with the speeds of sound from Voigt's averages of VASP's r²SCAN+rVV10 elastic constants. For those a learned potential proposed how the ions follow a strain.", "known_error": "For about 75 oxides and nitrides, the value at 300 K was a median 1.0 times the measured one, and 0.7 to 1.6 for eight in ten. Such cells' Young's moduli average about a fifth under the measured ones, so the speeds are probably a tenth low.", "longitudinal_and_transverse_speeds_km_per_s": [5.86, 3.39], "at_300_k_w_per_m_k": 1.0, "at_high_temperature_w_per_m_k": 1.2}, "thermodynamics": {"method": "Our harmonic sums over the same r²SCAN+rVV10 modes of our DFT code, at constant volume.", "known_error": "They weren't checked against measurements. They leave out anharmonicity, expansion, the glass transition and the configurational entropy.", "heat_capacity_j_per_g_k": {"100 K": 0.273, "150 K": 0.432, "200 K": 0.564, "250 K": 0.673, "300 K": 0.764, "400 K": 0.9, "500 K": 0.992, "600 K": 1.05}, "vibrational_entropy_at_300_k_j_per_k_and_mole_of_atoms": 14.6, "zero_point_energy_mev_per_atom": 99.1}, "vibrations": {"method": "Our sums over the same harmonic r²SCAN+rVV10 modes and Allen–Feldman diffusivities of our DFT code, with the cells pooled. A participation ratio is 1 where all atoms share a mode's energy equally.", "known_error": "They weren't checked against measurements. In four cells of various glasses, VASP's wavenumbers agreed within about 5 cm⁻¹ (root mean square). So small a cell describes the lowest band poorly, and overstates a localised mode's participation ratio.", "columns": ["per cent of the modes", "their mean diffusivity in mm²/s", "per cent of the conductivity at 300 K", "their mean participation ratio at Γ", "per cent of the infrared intensity at Γ, by the Born charges of every cell"], "by_wavenumber_per_cm": {"0 to 100": [5.8, 0.929, 17.7, 0.48, 0.2], "100 to 200": [12.5, 0.699, 27.6, 0.48, 1.1], "200 to 300": [12.7, 0.538, 20.1, 0.45, 2.1], "300 to 400": [13.3, 0.429, 15.0, 0.47, 4.6], "400 to 500": [12.1, 0.341, 9.5, 0.46, 10.7], "500 to 600": [7.1, 0.27, 3.7, 0.37, 5.4], "600 to 700": [5.0, 0.246, 1.9, 0.35, 3.3], "700 to 800": [6.0, 0.25, 1.8, 0.31, 4.5], "800 to 900": [5.0, 0.123, 0.6, 0.18, 7.1], "900 to 1000": [4.8, 0.083, 0.3, 0.1, 15.1], "1000 to 1100": [7.9, 0.191, 0.8, 0.18, 31.4], "1100 to 1200": [6.3, 0.278, 0.7, 0.19, 12.3], "1200 to 1300": [1.4, 0.187, 0.1, 0.07, 2.3]}}, "dielectric_response": {"method": "Perturbation theory in r²SCAN+rVV10 by our DFT code, on a shifted 2×2×2 mesh, with the ions' part from the harmonic modes at Γ. One soft mode can dominate that part in a cell, so these are medians over every cell.", "known_error": "These weren't themselves checked against measurements. In 356 oxide cells both constants were a median 2% above those of a method in VASP, whose static constant erred by about 25% against measured oxides. That one was 1.6 to 1.8 times too high for five of nine films with much La or Zr, and only 0.4 to 0.6 of the four highest measured constants, those of Nb₂O₅, SrTa₂O₆, LaLuO₃ and a bismuth borate.", "electronic_dielectric_constant": 2.2, "static_dielectric_constant": 4.45, "mean_born_charges_e": {"Mg": 1.97, "O": -1.61, "Si": 3.14}}, "run_times": ["r²SCAN+rVV10 relaxation, perturbation theory with a field and Allen–Feldman sums in our DFT code, 6 runs (100 to 102 atoms): 376 to 467 s each on 16 vCPUs (AMD EPYC)."]}